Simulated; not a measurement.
{"formula": "YInMo2O8", "space_group": "P-3m1", "property": "band gap under pressure", "method": {"name": "r²SCAN+U (U = 2.7 eV on Mo), from cells of slightly less and more volume with the shape and atoms relaxed, at 0 K", "program": "dft", "known_error": "In our tests of r²SCAN on nine mostly stiff crystals without moments, the gap's dE/d ln V was on average 1.0 eV from the measured one and its dE/dP 7 meV per GPa, though a soft crystal's error per GPa can be many times that."}, "notes": ["The remaining notes are on the crystal's structure and ground state.", "In our tests on oxides, the gap in r²SCAN with a U missed measured ones by 0.5 eV on average, and was about as often too wide as too narrow."], "structure": {"cell": {"a": 5.978, "c": 7.432}, "sites": [["Y", "1a", 0, 0, 0], ["In", "1b", 0, 0, 0.5], ["Mo", "2d", "1/3", "2/3", 0.2643], ["O", "2d", "1/3", "2/3", 0.4956], ["O", "6i", 0.1702, 0.8298, 0.1868]], "relaxed_in": "r²SCAN+U (U = 2.7 eV on Mo)", "starting_structure": "a calculated one from the Open Quantum Materials Database"}, "values": {"gap_slope_with_pressure_meV_per_GPa": -293, "gap_slope_with_log_volume_eV": 9.14, "least_direct_gap_slope_with_log_volume_eV": 9.14, "hydrostatic_bulk_modulus_GPa": 31.2}, "ground_state": {"method": "r²SCAN+U", "program": "dft", "energy_above_hull_meV_per_atom": 161, "band_gap_eV": 3.34, "magnetic_order": "none"}, "notes_on_the_results": {"notes": ["With 2% less and more volume (steps of 0.02 in ln V), and the shape and atoms relaxed, the pressure changes by +0.68 and −0.57 GPa, which is a bulk modulus of 31.2 GPa. Each 1% of volume changes a by 0.17% and c by 0.67%.", "The r²SCAN+U gap changes by −184 meV when squeezed and by +181 meV when stretched, so dE/d ln V is 9.14 eV and dE/dP is −293.1 meV per GPa.", "The gap stays direct, so the least direct gap has nearly the same slope."]}, "run_times": {"this_property": ["r²SCAN+U relaxation in a fixed cell, 5 runs (12 atoms, 240 k-points): from 5 s (1 step) to 35 s (5 steps) on 16 vCPUs, summing to 78 s.", "r²SCAN+U single point with band energies, 3 runs (12 atoms, 240 k-points, bands at 36 k-points): 30 s each on 4 vCPUs (Intel Xeon), summing to 90 s.", "Together these used 27 vCPU-minutes."]}}